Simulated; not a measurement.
{"material": "Rh on BP(001)", "family": "semiconductors under one contact", "design": {"semiconductor": "BP", "face": "(001)", "contact": "Rh"}, "name": "Rh on BP(001)", "semiconductor": "BP", "semiconductor_face": "(001)", "contact": "Rh", "contact_structure": "fcc", "contact_space_group": "Fm-3m", "spin": "none, so any magnetic order is left out", "terminating_element": null, "segregated_element": null, "method": "Periodic cells of alternating semiconductor and contact, each with two interfaces and its own orientation of the contact, which takes the strain. The learned potential PET-MAD chose each cell's endings and arrangement. Our DFT code then relaxed all but the semiconductor's middle in r²SCAN (PAW, 480 eV). A barrier joins r²SCAN's Fermi level to the bulk's HSE06 band edges through the electrostatic potential in that middle, with spin–orbit coupling in the valence edge. It and the interface energy are means of the cell's two interfaces. The interface energy is against the bulk semiconductor and the strained contact, whose strain energy is the learned potential's, at the chemical potentials given, which are in the middle of any range that is left free, and against the pure element for any added atoms. That with no reservoir has each cell at the potentials that favour it least, of those that the two crystals allow. A relaxation has settled once its forces are under 0.12 eV/Å and the next step promises under 0.03 eV, or once they are under 0.35 eV/Å and two steps have gained under 0.03 eV.", "check_against_measurements": {"summary": "The calculated electron barriers were compared with 84 published values, for cleanly laid metals and a few silicides on 16 semiconductors, and their difference between two semiconductors under one contact was 0.42 eV off (root mean square), or 0.38 eV without two partly finished cases. Diamond, SiC, GaN and ZnO were then set aside, as their barriers had been 0.6 to 1.2 eV off in separate checks of changing the contact, and on the other eleven it was 0.30 eV off, against 0.58 eV for predicting none, with barriers that were 0.16 eV too low on average, and nearly 0.4 eV on ZnS, ZnTe and CdTe. The difference between two contacts on one III–V crystal was worse than predicting none, and so was that between two nitrides or other such compounds on Si or Ge. On Ge, counting a later comparison, six of the seven contacts that were calculated under 0.35 eV measure 0.49 to 0.60. The ordered alloys, InAs, GaSb, AlSb, AlP, BP, BAs, BeTe, CdSe, the polar faces of CdS, compound contacts on any of these but Si and Ge, hole barriers, interface energies and the effect of changing the face are unchecked.", "properties": {"electron barrier": {"bar": "missed, with an error in a change of 0.42 eV, against a bar of 0.40 and 1.50 for predicting no change, once two partly finished cases are counted", "least_change_taken_as_resolved": "0.45 eV"}}, "failed": {"a barrier's change between two contacts on one III–V crystal": "an error in a change of 0.22 eV, against a bar of 0.40 and 0.17 for predicting no change", "a barrier's change between two nitrides or other such compounds on Si or Ge": "an error in a change of 0.36 eV, against a bar of 0.40 and 0.26 for predicting no change"}}, "notes": ["every interface is clean and at 0 K; the search lets the outer 3 to 4 Å of each crystal mix, which for a reactive metal can take up most or all of the contact, as that may be only 11 Å thick", "the search is short and can miss the lowest arrangement, and the barriers have no image lowering or band bending", "the k-mesh is shifted to leave out the zone's centre, so states at a band's very edge aren't sampled; a negative barrier means that the Fermi level lies in the band, and its size is rough", "VASP supplied the band edges' small steps from the k-mesh to the true extrema, and the spin–orbit shift"], "caution": "Some of these results are doubtful; see the notes after them.", "electron_barrier_eV": 1.36, "hole_barrier_eV": 0.59, "hse06_band_gap_eV": 1.95, "interface_energy_J_per_m2": 0.21, "interface_energy_with_no_reservoir_J_per_m2": 0.62, "values_are": "means over the cells", "cells_without_a_result": 0, "barrier_standard_error_eV": 0.08, "barrier_standard_error_is": "from the 0.14 eV by which such a contact's cells usually scatter", "chemical_potentials_against_the_elements_eV": {"B": -0.48, "P": -0.48, "Rh": 0.0}, "cells": [{"contact_face": "(111)", "contact_strains_percent": [1.2, -2.6], "area_angstrom2": 61.6, "formula": "B54P61Rh59", "electron_barrier_eV": 1.22, "hole_barrier_eV": 0.73, "interface_energy_J_per_m2": 0.5, "k_mesh": [4, 4, 1], "largest_force_eV_per_angstrom": 0.083, "relaxation_settled": true, "thickest_mixed_layer_angstrom": 0.9, "contact_atoms": 59, "contact_atoms_over_3.6_angstrom_from_the_semiconductors": 34, "structure_from_the_learned_potential": {"lattice_angstrom": [[3.205, 6.409, 0.0], [-6.409, 6.409, 0.0], [2.214, -2.194, 35.33]], "species": ["Rh", "Rh", "Rh", "Rh", "Rh", "Rh", "Rh", "Rh", "Rh", "Rh", "P", "Rh", "Rh", "Rh", "Rh", "Rh", "Rh", "Rh", "Rh", "Rh", "P", "P", "P", "P", "P", "P", "B", "B", "B", "B", "B", "B", "P", "P", "P", "P", "P", "P", "B", "B", "B", "B", "B", "B", "P", "P", "P", "P", "P", "P", "B", "B", "B", "B", "B", "B", "P", "P", "P", "P", "P", "P", "B", "B", "B", "B", "B", "B", "P", "P", "P", "P", "P", "P", "B", "B", "B", "B", "B", "B", "P", "P", "P", "P", "P", "P", "B", "B", "B", "B", "B", "B", "P", "P", "P", "P", "P", "P", "B", "B", "B", "B", "B", "B", "P", "P", "P", "P", "P", "P", "B", "B", "B", "B", "B", "B", "P", "P", "P", "P", "P", "P", "B", "B", "B", "B", "B", "B", "P", "P", "P", "P", "P", "P", "Rh", "Rh", "Rh", "Rh", "Rh", "Rh", "Rh", "Rh", "Rh", "Rh", "Rh", "Rh", "Rh", "Rh", "Rh", "Rh", "Rh", "Rh", "Rh", "Rh", "Rh", "Rh", "Rh", "Rh", "Rh", "Rh", "Rh", "Rh", "Rh", "Rh", "Rh", "Rh", "Rh", "Rh", "Rh", "Rh", "Rh", "Rh", "Rh", "Rh"], "cartesian_positions_angstrom": [[-1.103, 10.713, -14.497], [2.125, 7.478, -14.444], [-1.708, 3.688, -14.425], [-4.918, 6.866, -14.402], [-3.679, 11.324, -14.383], [-0.485, 8.112, -14.405], [0.169, 5.559, -14.36], [-2.35, 6.246, -14.346], [-3.055, 8.762, -14.317], [0.83, 3.026, -14.298], [0.001, 9.611, -12.7], [-6.391, 6.414, -12.251], [0.652, 7.069, -12.219], [-3.81, 5.676, -12.216], [-2.425, 10.283, -12.195], [-0.825, 2.531, -12.193], [-4.527, 8.276, -11.883], [1.368, 4.538, -11.872], [-1.311, 5.071, -11.845], [-1.818, 7.782, -11.848], [-4.733, 6.559, -10.309], [1.53, 6.248, -10.277], [-1.505, 3.378, -10.224], [-1.694, 9.455, -10.221], [-4.805, 9.604, -10.12], [-1.597, 6.418, -10.111], [-3.202, 12.818, -9.195], [-3.202, 3.213, -9.184], [-3.209, 6.42, -9.049], [0.007, 6.4, -9.036], [0.009, 3.22, -9.023], [-3.211, 9.597, -9.021], [-3.223, 4.796, -7.969], [0.023, 8.03, -7.968], [-0.015, 1.578, -7.968], [-3.185, 11.239, -7.968], [-3.214, 8.004, -7.902], [0.011, 4.812, -7.898], [-4.806, 4.81, -6.81], [1.605, 8.012, -6.809], [-1.588, 8.017, -6.808], [-1.615, 4.804, -6.807], [-4.824, 7.999, -6.8], [1.623, 4.82, -6.799], [-1.6, 3.204, -5.673], [-1.601, 6.41, -5.675], [-1.602, 9.616, -5.674], [-4.807, 6.406, -5.666], [1.604, 3.204, -5.676], [1.604, 6.414, -5.666], [3.206, 6.41, -4.53], [0.002, 3.208, -4.535], [-0.0, 6.408, -4.534], [0.001, 9.614, -4.536], [-3.202, 6.412, -4.534], [-3.204, 9.612, -4.535], [0.0, 1.602, -3.399], [0.0, 4.807, -3.399], [0.0, 8.012, -3.399], [-3.205, 4.807, -3.399], [-3.205, 8.012, -3.399], [-3.205, 11.216, -3.399], [-1.602, 11.216, -2.266], [-4.807, 8.012, -2.266], [1.602, 4.807, -2.266], [1.602, 8.012, -2.266], [-1.602, 4.807, -2.266], [-1.602, 8.012, -2.266], [-4.807, 6.409, -1.133], [1.602, 3.205, -1.133], [1.602, 6.409, -1.133], [-1.602, 3.205, -1.133], [-1.602, 6.409, -1.133], [-1.602, 9.614, -1.133], [0.0, 9.614, 0.0], [-3.205, 6.409, 0.0], [-3.205, 9.614, 0.0], [3.205, 6.409, 0.0], [0.0, 3.205, 0.0], [0.0, 6.409, 0.0], [-3.205, 4.807, 1.133], [-3.205, 8.012, 1.133], [-3.205, 11.216, 1.133], [0.0, 1.602, 1.133], [0.0, 4.807, 1.133], [0.0, 8.012, 1.133], [1.602, 8.012, 2.266], [-1.602, 4.807, 2.266], [-1.602, 8.012, 2.266], [-1.602, 11.216, 2.266], [-4.807, 8.012, 2.266], [1.602, 4.807, 2.266], [-1.602, 3.205, 3.399], [-1.602, 6.409, 3.399], [-1.602, 9.614, 3.399], [-4.807, 6.409, 3.399], [1.602, 3.205, 3.399], [1.602, 6.409, 3.399], [3.204, 6.408, 4.534], [0.003, 3.206, 4.535], [-0.003, 6.409, 4.535], [-0.0, 9.615, 4.534], [-3.202, 6.41, 4.535], [-3.207, 9.612, 4.535], [-0.004, 1.602, 5.668], [-0.0, 4.807, 5.674], [0.002, 8.012, 5.669], [-3.208, 4.807, 5.67], [-3.205, 8.011, 5.676], [-3.203, 11.214, 5.669], [-1.61, 4.789, 6.804], [-4.816, 7.995, 6.804], [1.609, 4.823, 6.805], [-1.604, 11.217, 6.807], [1.602, 8.012, 6.806], [-1.595, 8.026, 6.804], [1.598, 3.202, 7.904], [-1.607, 6.406, 7.904], [1.619, 6.43, 7.964], [-1.586, 9.634, 7.963], [-1.622, 3.183, 7.966], [-4.825, 6.389, 7.966], [-3.217, 9.613, 9.028], [-0.013, 6.408, 9.028], [0.007, 3.2, 9.037], [-3.198, 6.405, 9.038], [0.0, 9.612, 9.172], [-3.204, 12.816, 9.172], [0.001, 4.807, 10.106], [-3.204, 8.011, 10.107], [-3.367, 11.143, 10.246], [-0.162, 7.938, 10.247], [-3.039, 4.872, 10.271], [0.165, 1.668, 10.272], [1.351, 4.562, 11.853], [-1.853, 7.767, 11.854], [-1.332, 5.116, 11.856], [-4.537, 8.32, 11.858], [-2.514, 10.308, 12.177], [0.688, 7.103, 12.18], [-3.889, 5.773, 12.178], [-0.684, 2.567, 12.182], [0.002, 0.024, 12.216], [-3.201, 3.23, 12.221], [-4.055, 9.806, 14.271], [-0.853, 6.601, 14.277], [-0.18, 4.075, 14.284], [-3.384, 7.281, 14.288], [1.712, 5.956, 14.363], [-1.494, 9.16, 14.365], [-2.748, 4.72, 14.354], [0.455, 1.512, 14.358], [-5.335, 5.34, 14.4], [-2.134, 2.134, 14.404], [-1.047, 1.06, 16.553], [-1.678, 3.632, 16.519], [-4.249, 4.268, 16.547], [0.241, 5.534, 16.524], [-2.31, 6.185, 16.517], [-4.882, 6.83, 16.524], [-0.409, 8.091, 16.557], [-2.957, 8.738, 16.525], [0.895, 2.979, 16.5], [-3.606, 11.302, 16.553], [-0.585, 2.545, 18.735], [-1.239, 5.113, 18.763], [-3.796, 5.751, 18.765], [0.671, 7.014, 18.721], [-1.887, 7.665, 18.768], [-4.421, 8.32, 18.718], [-3.172, 3.187, 18.692], [-2.534, 10.22, 18.723], [1.307, 4.441, 18.706], [-6.359, 6.376, 18.723]]}, "structure_relaxed_in_r2scan": {"lattice_angstrom": [[3.205, 6.409, 0.0], [-6.409, 6.409, 0.0], [2.199, -2.177, 35.281]], "species": ["Rh", "Rh", "Rh", "Rh", "Rh", "Rh", "Rh", "Rh", "Rh", "Rh", "P", "Rh", "Rh", "Rh", "Rh", "Rh", "Rh", "Rh", "Rh", "Rh", "P", "P", "P", "P", "P", "P", "B", "B", "B", "B", "B", "B", "P", "P", "P", "P", "P", "P", "B", "B", "B", "B", "B", "B", "P", "P", "P", "P", "P", "P", "B", "B", "B", "B", "B", "B", "P", "P", "P", "P", "P", "P", "B", "B", "B", "B", "B", "B", "P", "P", "P", "P", "P", "P", "B", "B", "B", "B", "B", "B", "P", "P", "P", "P", "P", "P", "B", "B", "B", "B", "B", "B", "P", "P", "P", "P", "P", "P", "B", "B", "B", "B", "B", "B", "P", "P", "P", "P", "P", "P", "B", "B", "B", "B", "B", "B", "P", "P", "P", "P", "P", "P", "B", "B", "B", "B", "B", "B", "P", "P", "P", "P", "P", "P", "Rh", "Rh", "Rh", "Rh", "Rh", "Rh", "Rh", "Rh", "Rh", "Rh", "Rh", "Rh", "Rh", "Rh", "Rh", "Rh", "Rh", "Rh", "Rh", "Rh", "Rh", "Rh", "Rh", "Rh", "Rh", "Rh", "Rh", "Rh", "Rh", "Rh", "Rh", "Rh", "Rh", "Rh", "Rh", "Rh", "Rh", "Rh", "Rh", "Rh"], "cartesian_positions_angstrom": [[-1.079, 10.704, -14.455], [2.147, 7.479, -14.4], [-1.678, 3.674, -14.42], [-4.909, 6.861, -14.364], [-3.645, 11.333, -14.355], [-0.461, 8.109, -14.384], [0.197, 5.566, -14.354], [-2.35, 6.229, -14.325], [-3.03, 8.763, -14.318], [0.844, 3.021, -14.293], [0.041, 9.64, -12.718], [-6.405, 6.411, -12.197], [0.627, 7.069, -12.217], [-3.854, 5.694, -12.197], [-2.449, 10.248, -12.201], [-0.842, 2.54, -12.194], [-4.542, 8.274, -11.893], [1.338, 4.534, -11.885], [-1.352, 5.065, -11.863], [-1.838, 7.763, -11.856], [-4.741, 6.587, -10.283], [1.531, 6.232, -10.278], [-1.496, 3.389, -10.21], [-1.703, 9.443, -10.217], [-4.801, 9.605, -10.118], [-1.602, 6.41, -10.107], [-3.207, 12.819, -9.182], [-3.204, 3.211, -9.19], [-3.214, 6.426, -9.037], [0.007, 6.394, -9.034], [0.014, 3.226, -9.008], [-3.211, 9.591, -9.008], [-3.227, 4.795, -7.967], [0.022, 8.028, -7.97], [-0.02, 1.586, -7.958], [-3.184, 11.231, -7.96], [-3.215, 8.004, -7.885], [0.012, 4.814, -7.884], [-4.806, 4.807, -6.806], [1.601, 8.013, -6.807], [-1.586, 8.019, -6.806], [-1.618, 4.8, -6.805], [-4.828, 7.996, -6.794], [1.624, 4.822, -6.795], [-1.604, 3.204, -5.668], [-1.601, 6.41, -5.674], [-1.601, 9.615, -5.669], [-4.809, 6.403, -5.662], [1.602, 3.205, -5.671], [1.604, 6.416, -5.664], [3.204, 6.409, -4.529], [-0.0, 3.209, -4.535], [-0.001, 6.406, -4.534], [-0.001, 9.614, -4.533], [-3.203, 6.412, -4.534], [-3.204, 9.61, -4.535], [0.0, 1.602, -3.399], [0.0, 4.807, -3.399], [0.0, 8.012, -3.399], [-3.205, 4.807, -3.399], [-3.205, 8.012, -3.399], [-3.205, 11.216, -3.399], [-1.602, 11.216, -2.266], [-4.807, 8.012, -2.266], [1.602, 4.807, -2.266], [1.602, 8.012, -2.266], [-1.602, 4.807, -2.266], [-1.602, 8.012, -2.266], [-4.807, 6.409, -1.133], [1.602, 3.205, -1.133], [1.602, 6.409, -1.133], [-1.602, 3.205, -1.133], [-1.602, 6.409, -1.133], [-1.602, 9.614, -1.133], [0.0, 9.614, 0.0], [-3.205, 6.409, 0.0], [-3.205, 9.614, 0.0], [3.205, 6.409, 0.0], [0.0, 3.205, 0.0], [0.0, 6.409, 0.0], [-3.205, 4.807, 1.133], [-3.205, 8.012, 1.133], [-3.205, 11.216, 1.133], [0.0, 1.602, 1.133], [0.0, 4.807, 1.133], [0.0, 8.012, 1.133], [1.602, 8.012, 2.266], [-1.602, 4.807, 2.266], [-1.602, 8.012, 2.266], [-1.602, 11.216, 2.266], [-4.807, 8.012, 2.266], [1.602, 4.807, 2.266], [-1.602, 3.205, 3.399], [-1.602, 6.409, 3.399], [-1.602, 9.614, 3.399], [-4.807, 6.409, 3.399], [1.602, 3.205, 3.399], [1.602, 6.409, 3.399], [3.205, 6.408, 4.53], [0.004, 3.205, 4.534], [-0.004, 6.408, 4.534], [0.0, 9.613, 4.53], [-3.201, 6.408, 4.535], [-3.208, 9.612, 4.534], [-0.002, 1.599, 5.664], [0.0, 4.807, 5.673], [0.003, 8.012, 5.666], [-3.206, 4.803, 5.666], [-3.204, 8.01, 5.673], [-3.202, 11.217, 5.665], [-1.611, 4.787, 6.802], [-4.817, 7.992, 6.801], [1.611, 4.823, 6.802], [-1.602, 11.214, 6.802], [1.603, 8.01, 6.801], [-1.593, 8.027, 6.802], [1.6, 3.202, 7.892], [-1.603, 6.408, 7.893], [1.616, 6.432, 7.959], [-1.589, 9.636, 7.96], [-1.614, 3.178, 7.96], [-4.818, 6.382, 7.959], [-3.223, 9.615, 9.024], [-0.016, 6.412, 9.026], [0.015, 3.196, 9.033], [-3.189, 6.402, 9.032], [0.003, 9.612, 9.167], [-3.202, 12.814, 9.166], [-0.003, 4.808, 10.105], [-3.209, 8.012, 10.105], [-3.384, 11.143, 10.251], [-0.175, 7.944, 10.254], [-3.016, 4.87, 10.265], [0.18, 1.661, 10.266], [1.341, 4.544, 11.868], [-1.863, 7.755, 11.868], [-1.323, 5.106, 11.875], [-4.53, 8.304, 11.875], [-2.536, 10.312, 12.186], [0.664, 7.101, 12.19], [-3.867, 5.759, 12.175], [-0.655, 2.555, 12.182], [0.004, 0.024, 12.187], [-3.201, 3.225, 12.184], [-4.056, 9.821, 14.272], [-0.857, 6.617, 14.284], [-0.199, 4.07, 14.287], [-3.402, 7.276, 14.29], [1.712, 5.98, 14.342], [-1.494, 9.191, 14.343], [-2.764, 4.716, 14.34], [0.441, 1.51, 14.351], [-5.34, 5.351, 14.392], [-2.138, 2.147, 14.387], [-1.057, 1.059, 16.537], [-1.678, 3.635, 16.505], [-4.256, 4.273, 16.533], [0.24, 5.542, 16.509], [-2.318, 6.186, 16.514], [-4.887, 6.834, 16.516], [-0.412, 8.099, 16.539], [-2.951, 8.748, 16.508], [0.889, 2.982, 16.488], [-3.616, 11.305, 16.536], [-0.586, 2.559, 18.7], [-1.244, 5.117, 18.732], [-3.8, 5.764, 18.739], [0.672, 7.025, 18.7], [-1.876, 7.684, 18.746], [-4.418, 8.333, 18.68], [-3.17, 3.2, 18.668], [-2.527, 10.231, 18.702], [1.314, 4.456, 18.7], [-6.36, 6.386, 18.695]]}}, {"contact_face": "(100)", "contact_strains_percent": [6.7, 6.7], "area_angstrom2": 41.1, "formula": "B42P47Rh40", "electron_barrier_eV": 1.46, "hole_barrier_eV": 0.48, "interface_energy_J_per_m2": -0.52, "k_mesh": [4, 4, 1], "largest_force_eV_per_angstrom": 0.058, "relaxation_settled": true, "thickest_mixed_layer_angstrom": 2.9, "contact_atoms": 40, "contact_atoms_over_3.6_angstrom_from_the_semiconductors": 14, "structure_from_the_learned_potential": {"lattice_angstrom": [[6.409, 0.0, 0.0], [0.0, 6.409, 0.0], [0.868, 0.123, 40.068]], "species": ["Rh", "Rh", "Rh", "Rh", "Rh", "P", "Rh", "Rh", "Rh", "Rh", "Rh", "P", "P", "P", "P", "B", "B", "B", "B", "P", "P", "P", "P", "B", "B", "B", "B", "P", "P", "P", "P", "B", "B", "B", "B", "P", "P", "P", "P", "B", "B", "B", "B", "P", "P", "P", "P", "B", "B", "B", "B", "P", "P", "P", "P", "B", "B", "B", "B", "P", "P", "P", "P", "B", "B", "B", "B", "P", "P", "P", "P", "B", "B", "B", "B", "P", "P", "P", "P", "B", "B", "B", "B", "P", "P", "P", "P", "B", "B", "B", "B", "P", "P", "P", "P", "Rh", "Rh", "Rh", "Rh", "Rh", "P", "B", "P", "Rh", "B", "Rh", "Rh", "Rh", "Rh", "Rh", "Rh", "Rh", "Rh", "Rh", "Rh", "Rh", "Rh", "Rh", "Rh", "Rh", "Rh", "Rh", "Rh", "Rh", "Rh", "Rh", "Rh", "Rh", "Rh"], "cartesian_positions_angstrom": [[3.722, 1.006, -16.452], [2.529, 3.491, -16.414], [6.175, 1.954, -16.396], [1.295, 6.145, -16.362], [4.72, 4.899, -16.128], [0.41, 4.131, -15.962], [1.694, 1.672, -14.711], [6.148, 6.328, -14.125], [3.425, 6.267, -14.094], [3.525, 3.329, -14.02], [6.072, 3.315, -13.979], [3.253, 1.568, -12.561], [6.391, 1.555, -12.544], [3.231, 4.824, -12.432], [6.382, 4.868, -12.441], [1.617, 1.586, -11.418], [1.6, 4.817, -11.352], [4.815, 1.593, -11.352], [4.81, 4.828, -11.273], [1.6, 3.187, -10.251], [1.612, 0.014, -10.225], [4.812, 3.192, -10.208], [4.807, 0.021, -10.184], [3.198, 3.198, -9.086], [0.01, 3.194, -9.082], [0.012, 0.009, -9.072], [3.201, 0.012, -9.065], [0.008, 4.804, -7.951], [3.202, 4.805, -7.95], [0.009, 1.604, -7.935], [3.199, 1.609, -7.934], [4.809, 4.806, -6.816], [1.604, 4.806, -6.807], [4.809, 1.605, -6.806], [1.604, 1.605, -6.795], [1.604, -0.002, -5.668], [1.603, 3.207, -5.666], [4.808, -0.002, -5.675], [4.808, 3.207, -5.672], [3.206, 3.206, -4.534], [3.206, -0.001, -4.535], [6.41, 3.206, -4.534], [6.409, -0.001, -4.536], [3.205, 4.807, -3.399], [3.205, 1.602, -3.399], [6.409, 4.807, -3.399], [6.409, 1.602, -3.399], [4.807, 1.602, -2.266], [4.807, 4.807, -2.266], [1.602, 1.602, -2.266], [1.602, 4.807, -2.266], [4.807, 3.205, -1.133], [4.807, 0.0, -1.133], [1.602, 3.205, -1.133], [1.602, 0.0, -1.133], [0.0, 0.0, 0.0], [0.0, 3.205, 0.0], [3.205, 0.0, 0.0], [3.205, 3.205, 0.0], [0.0, 1.602, 1.133], [0.0, 4.807, 1.133], [3.205, 1.602, 1.133], [3.205, 4.807, 1.133], [1.602, 4.807, 2.266], [1.602, 1.602, 2.266], [4.807, 4.807, 2.266], [4.807, 1.602, 2.266], [1.602, 0.0, 3.399], [1.602, 3.205, 3.399], [4.807, 0.0, 3.399], [4.807, 3.205, 3.399], [3.205, 3.206, 4.525], [3.206, -0.002, 4.529], [-0.001, 3.204, 4.543], [-0.001, 0.0, 4.544], [3.206, 4.802, 5.663], [3.204, 1.606, 5.651], [-0.003, 4.805, 5.69], [-0.002, 1.603, 5.684], [1.623, 1.604, 6.794], [4.784, 1.609, 6.802], [1.62, 4.802, 6.81], [4.788, 4.801, 6.82], [1.638, 0.008, 7.932], [4.766, 0.012, 7.936], [1.631, 3.191, 7.946], [4.775, 3.192, 7.968], [-0.004, 0.018, 8.973], [0.016, 3.185, 9.037], [3.204, 0.009, 9.152], [3.187, 3.194, 9.17], [0.008, 4.845, 10.048], [0.018, 1.559, 10.148], [3.175, 4.818, 10.316], [3.192, 1.587, 10.363], [5.042, 4.756, 11.789], [1.39, 4.954, 11.81], [4.997, 1.618, 11.896], [1.432, 1.431, 11.948], [3.167, 3.312, 12.762], [0.201, 3.21, 12.788], [5.322, 6.336, 12.959], [2.083, 6.253, 13.566], [4.049, 5.613, 14.463], [3.384, 3.628, 14.689], [1.352, 4.267, 14.571], [0.09, 0.458, 14.504], [5.344, 2.944, 14.633], [2.667, 1.632, 14.808], [5.917, 4.913, 16.511], [3.33, 3.664, 16.712], [0.738, 2.328, 16.537], [4.665, 1.02, 16.498], [2.007, 6.158, 16.583], [3.981, 5.684, 18.29], [1.304, 4.191, 18.341], [5.317, 2.946, 18.266], [2.686, 1.638, 18.307], [0.098, 0.393, 18.267], [2.029, 6.171, 20.107], [5.815, 4.887, 20.054], [3.344, 3.691, 20.043], [0.752, 2.212, 20.138], [4.662, 1.1, 20.118], [0.064, 0.299, 21.877], [4.01, 5.56, 21.87], [1.35, 4.228, 21.794], [5.237, 3.046, 21.851], [2.729, 1.711, 21.83]]}, "structure_relaxed_in_r2scan": {"lattice_angstrom": [[6.409, 0.0, 0.0], [0.0, 6.409, 0.0], [0.954, 0.18, 40.103]], "species": ["Rh", "Rh", "Rh", "Rh", "Rh", "P", "Rh", "Rh", "Rh", "Rh", "Rh", "P", "P", "P", "P", "B", "B", "B", "B", "P", "P", "P", "P", "B", "B", "B", "B", "P", "P", "P", "P", "B", "B", "B", "B", "P", "P", "P", "P", "B", "B", "B", "B", "P", "P", "P", "P", "B", "B", "B", "B", "P", "P", "P", "P", "B", "B", "B", "B", "P", "P", "P", "P", "B", "B", "B", "B", "P", "P", "P", "P", "B", "B", "B", "B", "P", "P", "P", "P", "B", "B", "B", "B", "P", "P", "P", "P", "B", "B", "B", "B", "P", "P", "P", "P", "Rh", "Rh", "Rh", "Rh", "Rh", "P", "B", "P", "Rh", "B", "Rh", "Rh", "Rh", "Rh", "Rh", "Rh", "Rh", "Rh", "Rh", "Rh", "Rh", "Rh", "Rh", "Rh", "Rh", "Rh", "Rh", "Rh", "Rh", "Rh", "Rh", "Rh", "Rh", "Rh"], "cartesian_positions_angstrom": [[3.629, 0.936, -16.494], [2.48, 3.447, -16.456], [6.089, 1.855, -16.346], [1.222, 6.082, -16.355], [4.708, 4.823, -16.159], [0.378, 4.015, -15.997], [1.651, 1.628, -14.715], [6.097, 6.302, -14.14], [3.448, 6.274, -14.101], [3.468, 3.311, -14.063], [6.012, 3.311, -13.982], [3.238, 1.568, -12.572], [6.406, 1.546, -12.574], [3.21, 4.812, -12.451], [6.357, 4.86, -12.438], [1.615, 1.58, -11.43], [1.585, 4.814, -11.375], [4.814, 1.596, -11.38], [4.785, 4.817, -11.286], [1.591, 3.183, -10.263], [1.607, 0.008, -10.236], [4.805, 3.187, -10.217], [4.8, 0.019, -10.199], [3.19, 3.196, -9.099], [0.003, 3.194, -9.094], [0.004, 0.008, -9.087], [3.196, 0.014, -9.078], [0.006, 4.804, -7.96], [3.197, 4.805, -7.96], [0.006, 1.603, -7.946], [3.194, 1.608, -7.943], [4.805, 4.805, -6.824], [1.6, 4.805, -6.813], [4.805, 1.604, -6.815], [1.599, 1.607, -6.802], [1.603, -0.001, -5.674], [1.601, 3.207, -5.668], [4.805, -0.002, -5.68], [4.805, 3.205, -5.679], [3.204, 3.206, -4.536], [3.204, -0.001, -4.537], [6.404, 3.206, -4.537], [6.407, -0.0, -4.539], [3.205, 4.807, -3.399], [3.205, 1.602, -3.399], [6.409, 4.807, -3.399], [6.409, 1.602, -3.399], [4.807, 1.602, -2.266], [4.807, 4.807, -2.266], [1.602, 1.602, -2.266], [1.602, 4.807, -2.266], [4.807, 3.205, -1.133], [4.807, 0.0, -1.133], [1.602, 3.205, -1.133], [1.602, 0.0, -1.133], [0.0, 0.0, 0.0], [0.0, 3.205, 0.0], [3.205, 0.0, 0.0], [3.205, 3.205, 0.0], [0.0, 1.602, 1.133], [0.0, 4.807, 1.133], [3.205, 1.602, 1.133], [3.205, 4.807, 1.133], [1.602, 4.807, 2.266], [1.602, 1.602, 2.266], [4.807, 4.807, 2.266], [4.807, 1.602, 2.266], [1.602, 0.0, 3.399], [1.602, 3.205, 3.399], [4.807, 0.0, 3.399], [4.807, 3.205, 3.399], [3.203, 3.205, 4.527], [3.205, -0.002, 4.531], [-0.0, 3.201, 4.545], [-0.001, 0.0, 4.547], [3.208, 4.802, 5.666], [3.204, 1.604, 5.655], [-0.001, 4.803, 5.691], [-0.002, 1.603, 5.691], [1.625, 1.602, 6.805], [4.78, 1.608, 6.809], [1.622, 4.804, 6.814], [4.789, 4.804, 6.821], [1.642, 0.006, 7.944], [4.769, 0.011, 7.94], [1.636, 3.193, 7.95], [4.778, 3.197, 7.968], [-0.006, 0.018, 8.985], [0.013, 3.183, 9.037], [3.212, 0.015, 9.167], [3.194, 3.202, 9.18], [0.015, 4.836, 10.046], [0.018, 1.561, 10.146], [3.202, 4.822, 10.336], [3.21, 1.605, 10.377], [5.088, 4.669, 11.819], [1.397, 4.918, 11.827], [5.026, 1.61, 11.913], [1.421, 1.427, 11.944], [3.169, 3.283, 12.78], [0.235, 3.173, 12.881], [5.299, 6.29, 12.951], [2.135, 6.256, 13.533], [4.08, 5.642, 14.517], [3.38, 3.657, 14.719], [1.364, 4.314, 14.571], [0.135, 0.51, 14.454], [5.326, 2.97, 14.68], [2.705, 1.634, 14.785], [5.925, 4.928, 16.518], [3.328, 3.663, 16.709], [0.756, 2.374, 16.54], [4.693, 1.04, 16.504], [2.028, 6.213, 16.536], [4.001, 5.654, 18.289], [1.359, 4.267, 18.334], [5.303, 2.964, 18.285], [2.678, 1.646, 18.309], [0.131, 0.411, 18.301], [2.041, 6.186, 20.122], [5.872, 4.9, 20.086], [3.353, 3.675, 20.078], [0.763, 2.284, 20.114], [4.657, 1.101, 20.104], [0.085, 0.374, 21.879], [4.019, 5.586, 21.867], [1.383, 4.25, 21.816], [5.267, 3.022, 21.868], [2.704, 1.695, 21.86]]}}, {"contact_face": "(110)", "contact_strains_percent": [3.3, -2.6], "area_angstrom2": 61.6, "formula": "B51P56Rh57", "electron_barrier_eV": 1.4, "hole_barrier_eV": 0.54, "interface_energy_J_per_m2": 0.66, "k_mesh": [4, 4, 1], "largest_force_eV_per_angstrom": 0.111, "relaxation_settled": true, "thickest_mixed_layer_angstrom": 3.0, "contact_atoms": 57, "contact_atoms_over_3.6_angstrom_from_the_semiconductors": 23, "structure_from_the_learned_potential": {"lattice_angstrom": [[6.409, 0.0, 0.0], [0.0, 9.614, 0.0], [-0.875, 4.624, 33.696]], "species": ["Rh", "Rh", "Rh", "Rh", "Rh", "Rh", "Rh", "Rh", "Rh", "Rh", "Rh", "Rh", "P", "Rh", "Rh", "Rh", "Rh", "Rh", "Rh", "B", "B", "P", "P", "P", "P", "P", "P", "B", "B", "B", "B", "B", "B", "P", "P", "P", "P", "P", "P", "B", "B", "B", "B", "B", "B", "P", "P", "P", "P", "P", "P", "B", "B", "B", "B", "B", "B", "P", "P", "P", "P", "P", "P", "B", "B", "B", "B", "B", "B", "P", "P", "P", "P", "P", "P", "B", "B", "B", "B", "B", "B", "P", "P", "P", "P", "P", "P", "B", "B", "B", "B", "B", "B", "P", "P", "P", "P", "P", "P", "B", "B", "B", "B", "B", "B", "P", "P", "P", "P", "P", "P", "B", "B", "B", "B", "B", "B", "P", "P", "P", "P", "P", "Rh", "Rh", "Rh", "Rh", "Rh", "Rh", "Rh", "P", "Rh", "Rh", "P", "B", "Rh", "Rh", "Rh", "Rh", "Rh", "Rh", "Rh", "Rh", "Rh", "Rh", "Rh", "Rh", "Rh", "Rh", "Rh", "Rh", "Rh", "Rh", "Rh", "Rh", "Rh", "Rh", "Rh", "Rh", "Rh", "Rh", "Rh", "Rh", "Rh", "Rh"], "cartesian_positions_angstrom": [[5.411, 3.315, -12.773], [1.175, 1.763, -12.809], [5.419, 8.211, -12.834], [3.255, 4.926, -12.766], [1.137, 6.533, -12.752], [3.291, 0.185, -12.711], [5.428, 1.044, -11.531], [1.183, 8.977, -11.483], [1.128, 4.106, -11.474], [5.389, 5.6, -11.451], [3.231, 7.385, -11.281], [3.373, 2.56, -11.237], [5.356, 7.722, -10.643], [1.226, 1.768, -10.14], [3.162, 5.025, -10.05], [3.351, 0.056, -9.655], [5.625, 3.389, -9.641], [0.665, 6.506, -9.538], [6.156, 9.392, -9.363], [2.728, 6.899, -9.321], [3.541, 3.104, -9.154], [6.4, 4.843, -8.057], [6.327, 1.685, -8.047], [3.216, 1.594, -7.989], [3.204, 8.109, -7.939], [3.214, 4.669, -7.883], [0.091, 7.908, -7.81], [1.568, 1.641, -6.877], [1.574, 4.764, -6.84], [4.834, 4.843, -6.818], [4.824, 7.957, -6.798], [4.788, 1.604, -6.808], [1.657, 8.049, -6.722], [1.586, 3.197, -5.679], [1.621, 6.389, -5.672], [1.594, 0.048, -5.672], [4.819, 3.21, -5.684], [4.798, 6.396, -5.647], [4.817, -0.004, -5.689], [3.208, 0.012, -4.54], [3.203, 3.21, -4.545], [3.205, 6.395, -4.518], [6.408, 0.009, -4.532], [6.407, 3.2, -4.53], [6.415, 6.405, -4.534], [3.205, 1.602, -3.399], [3.205, 4.807, -3.399], [3.205, 8.012, -3.399], [6.409, 1.602, -3.399], [6.409, 4.807, -3.399], [6.409, 8.012, -3.399], [4.807, 8.012, -2.266], [4.807, 1.602, -2.266], [4.807, 4.807, -2.266], [1.602, 8.012, -2.266], [1.602, 1.602, -2.266], [1.602, 4.807, -2.266], [4.807, 9.614, -1.133], [4.807, 3.205, -1.133], [4.807, 6.409, -1.133], [1.602, 9.614, -1.133], [1.602, 3.205, -1.133], [1.602, 6.409, -1.133], [0.0, 6.409, 0.0], [0.0, 0.0, 0.0], [0.0, 3.205, 0.0], [3.205, 6.409, 0.0], [3.205, 0.0, 0.0], [3.205, 3.205, 0.0], [0.0, 8.012, 1.133], [0.0, 1.602, 1.133], [0.0, 4.807, 1.133], [3.205, 8.012, 1.133], [3.205, 1.602, 1.133], [3.205, 4.807, 1.133], [1.602, 4.807, 2.266], [1.602, 8.012, 2.266], [1.602, 1.602, 2.266], [4.807, 4.807, 2.266], [4.807, 8.012, 2.266], [4.807, 1.602, 2.266], [1.602, 6.409, 3.399], [1.602, 0.0, 3.399], [1.602, 3.205, 3.399], [4.807, 6.409, 3.399], [4.807, 0.0, 3.399], [4.807, 3.205, 3.399], [3.204, 3.213, 4.531], [3.212, 6.41, 4.537], [3.206, -0.009, 4.537], [-0.002, 3.215, 4.532], [-0.007, 6.413, 4.534], [-0.001, -0.014, 4.533], [3.208, 4.816, 5.68], [3.208, 7.999, 5.693], [3.208, 1.605, 5.648], [-0.007, 4.825, 5.68], [-0.01, 7.997, 5.695], [-0.002, 1.597, 5.636], [1.594, 1.603, 6.749], [4.817, 1.602, 6.761], [1.601, 7.986, 6.818], [1.6, 4.837, 6.801], [4.804, 4.801, 6.831], [4.801, 8.011, 6.858], [1.598, 9.617, 7.88], [1.605, 3.213, 7.86], [4.791, 0.062, 7.954], [4.846, 3.155, 7.936], [4.782, 6.387, 8.016], [1.595, 6.401, 8.038], [3.195, 3.104, 8.937], [0.022, 0.051, 9.025], [3.154, 0.113, 9.03], [0.062, 3.173, 9.055], [6.366, 6.378, 9.166], [3.208, 6.412, 9.212], [6.292, 8.096, 10.138], [0.511, 1.604, 10.167], [3.25, 4.561, 10.195], [3.104, 8.2, 10.248], [0.042, 4.706, 10.298], [2.85, 1.687, 10.466], [4.773, 8.824, 11.742], [1.377, 8.076, 11.698], [3.329, 6.323, 11.663], [4.823, 3.975, 11.744], [1.713, 4.025, 11.76], [0.052, 1.687, 12.383], [4.145, 1.822, 12.379], [0.165, 6.054, 12.73], [2.425, 0.255, 12.973], [4.82, 7.366, 13.44], [2.048, 5.182, 13.498], [0.256, 8.77, 14.13], [2.598, 2.654, 13.982], [2.445, 7.21, 14.102], [4.317, 5.219, 14.04], [0.249, 3.868, 14.168], [4.606, 0.757, 14.311], [0.358, 1.575, 15.437], [0.238, 6.334, 15.533], [4.589, 3.116, 15.606], [2.404, 9.613, 15.586], [4.523, 7.996, 15.604], [2.353, 4.754, 15.603], [4.556, 0.763, 16.941], [4.52, 5.541, 16.85], [2.414, 2.377, 16.872], [0.272, 8.759, 16.895], [2.386, 7.195, 16.876], [0.264, 3.952, 16.892], [2.412, 9.587, 18.232], [2.408, 4.775, 18.285], [0.278, 1.55, 18.226], [4.535, 7.952, 18.264], [0.266, 6.354, 18.198], [4.54, 3.146, 18.204], [0.278, 8.766, 19.563], [0.275, 3.956, 19.558], [4.534, 0.734, 19.593], [2.406, 7.172, 19.574], [4.547, 5.56, 19.534], [2.398, 2.357, 19.582]]}, "structure_relaxed_in_r2scan": {"lattice_angstrom": [[6.409, 0.0, 0.0], [0.0, 9.614, 0.0], [-0.869, 4.637, 33.663]], "species": ["Rh", "Rh", "Rh", "Rh", "Rh", "Rh", "Rh", "Rh", "Rh", "Rh", "Rh", "Rh", "P", "Rh", "Rh", "Rh", "Rh", "Rh", "Rh", "B", "B", "P", "P", "P", "P", "P", "P", "B", "B", "B", "B", "B", "B", "P", "P", "P", "P", "P", "P", "B", "B", "B", "B", "B", "B", "P", "P", "P", "P", "P", "P", "B", "B", "B", "B", "B", "B", "P", "P", "P", "P", "P", "P", "B", "B", "B", "B", "B", "B", "P", "P", "P", "P", "P", "P", "B", "B", "B", "B", "B", "B", "P", "P", "P", "P", "P", "P", "B", "B", "B", "B", "B", "B", "P", "P", "P", "P", "P", "P", "B", "B", "B", "B", "B", "B", "P", "P", "P", "P", "P", "P", "B", "B", "B", "B", "B", "B", "P", "P", "P", "P", "P", "Rh", "Rh", "Rh", "Rh", "Rh", "Rh", "Rh", "P", "Rh", "Rh", "P", "B", "Rh", "Rh", "Rh", "Rh", "Rh", "Rh", "Rh", "Rh", "Rh", "Rh", "Rh", "Rh", "Rh", "Rh", "Rh", "Rh", "Rh", "Rh", "Rh", "Rh", "Rh", "Rh", "Rh", "Rh", "Rh", "Rh", "Rh", "Rh", "Rh", "Rh"], "cartesian_positions_angstrom": [[5.397, 3.311, -12.767], [1.151, 1.73, -12.813], [5.379, 8.141, -12.803], [3.237, 4.912, -12.748], [1.116, 6.502, -12.777], [3.262, 0.155, -12.709], [5.398, 1.039, -11.515], [1.133, 8.989, -11.467], [1.117, 4.095, -11.468], [5.367, 5.638, -11.479], [3.186, 7.368, -11.279], [3.327, 2.549, -11.252], [5.322, 7.73, -10.614], [1.168, 1.756, -10.146], [3.176, 5.005, -10.058], [3.315, 0.066, -9.694], [5.623, 3.445, -9.637], [0.676, 6.492, -9.581], [6.087, 9.415, -9.344], [2.726, 6.871, -9.298], [3.527, 3.074, -9.181], [6.414, 4.866, -8.041], [6.345, 1.714, -8.036], [3.195, 1.573, -7.977], [3.209, 8.106, -7.932], [3.228, 4.644, -7.88], [0.118, 7.891, -7.82], [1.563, 1.642, -6.862], [1.587, 4.767, -6.841], [4.842, 4.839, -6.819], [4.834, 7.963, -6.812], [4.785, 1.607, -6.821], [1.67, 8.051, -6.727], [1.596, 3.199, -5.67], [1.626, 6.395, -5.671], [1.592, 0.044, -5.664], [4.818, 3.205, -5.682], [4.795, 6.4, -5.649], [4.829, -0.004, -5.694], [3.214, 0.013, -4.545], [3.208, 3.211, -4.542], [3.206, 6.394, -4.518], [6.41, 0.008, -4.53], [6.409, 3.202, -4.532], [6.416, 6.406, -4.538], [3.205, 1.602, -3.399], [3.205, 4.807, -3.399], [3.205, 8.012, -3.399], [6.409, 1.602, -3.399], [6.409, 4.807, -3.399], [6.409, 8.012, -3.399], [4.807, 8.012, -2.266], [4.807, 1.602, -2.266], [4.807, 4.807, -2.266], [1.602, 8.012, -2.266], [1.602, 1.602, -2.266], [1.602, 4.807, -2.266], [4.807, 9.614, -1.133], [4.807, 3.205, -1.133], [4.807, 6.409, -1.133], [1.602, 9.614, -1.133], [1.602, 3.205, -1.133], [1.602, 6.409, -1.133], [0.0, 6.409, 0.0], [0.0, 0.0, 0.0], [0.0, 3.205, 0.0], [3.205, 6.409, 0.0], [3.205, 0.0, 0.0], [3.205, 3.205, 0.0], [0.0, 8.012, 1.133], [0.0, 1.602, 1.133], [0.0, 4.807, 1.133], [3.205, 8.012, 1.133], [3.205, 1.602, 1.133], [3.205, 4.807, 1.133], [1.602, 4.807, 2.266], [1.602, 8.012, 2.266], [1.602, 1.602, 2.266], [4.807, 4.807, 2.266], [4.807, 8.012, 2.266], [4.807, 1.602, 2.266], [1.602, 6.409, 3.399], [1.602, 0.0, 3.399], [1.602, 3.205, 3.399], [4.807, 6.409, 3.399], [4.807, 0.0, 3.399], [4.807, 3.205, 3.399], [3.204, 3.215, 4.533], [3.213, 6.41, 4.539], [3.207, -0.006, 4.54], [-0.001, 3.216, 4.533], [-0.008, 6.413, 4.536], [-0.0, -0.011, 4.534], [3.21, 4.819, 5.684], [3.213, 7.999, 5.694], [3.209, 1.61, 5.65], [-0.005, 4.827, 5.681], [-0.003, 7.998, 5.693], [-0.002, 1.602, 5.636], [1.59, 1.612, 6.748], [4.819, 1.609, 6.767], [1.608, 7.989, 6.825], [1.601, 4.84, 6.81], [4.808, 4.803, 6.839], [4.81, 8.014, 6.86], [1.602, 9.627, 7.875], [1.601, 3.218, 7.868], [4.8, 0.066, 7.953], [4.844, 3.164, 7.948], [4.801, 6.39, 8.018], [1.601, 6.405, 8.046], [3.184, 3.102, 8.947], [0.033, 0.064, 9.026], [3.154, 0.123, 9.024], [0.064, 3.189, 9.082], [6.38, 6.385, 9.186], [3.228, 6.413, 9.219], [6.298, 8.115, 10.13], [0.552, 1.612, 10.171], [3.242, 4.558, 10.207], [3.133, 8.223, 10.255], [0.064, 4.731, 10.337], [2.887, 1.678, 10.498], [4.816, 8.861, 11.728], [1.401, 8.019, 11.682], [3.402, 6.362, 11.647], [4.807, 3.962, 11.733], [1.745, 4.032, 11.785], [0.045, 1.668, 12.381], [4.116, 1.84, 12.43], [0.149, 6.012, 12.707], [2.423, 0.221, 12.932], [4.858, 7.384, 13.431], [1.99, 5.191, 13.53], [0.256, 8.774, 14.149], [2.519, 2.554, 14.033], [2.433, 7.197, 14.086], [4.328, 5.227, 14.02], [0.23, 3.852, 14.185], [4.597, 0.725, 14.285], [0.303, 1.564, 15.506], [0.228, 6.318, 15.507], [4.542, 3.128, 15.596], [2.392, 9.614, 15.576], [4.489, 7.959, 15.577], [2.362, 4.726, 15.583], [4.54, 0.776, 16.913], [4.503, 5.54, 16.85], [2.399, 2.375, 16.895], [0.255, 8.743, 16.871], [2.371, 7.184, 16.871], [0.254, 3.943, 16.878], [2.394, 9.58, 18.202], [2.39, 4.764, 18.267], [0.254, 1.561, 18.23], [4.526, 7.948, 18.244], [0.249, 6.357, 18.17], [4.534, 3.159, 18.198], [0.267, 8.752, 19.533], [0.251, 3.957, 19.55], [4.512, 0.713, 19.555], [2.395, 7.162, 19.559], [4.535, 5.54, 19.525], [2.39, 2.346, 19.567]]}}], "notes_on_the_results": {"notes": ["in cells 1, 2 and 3 the two interfaces together are rich in the semiconductor's anions, as the search could choose among a face's endings and add atoms; a real contact with fewer to draw on could have another barrier", "in 2 of its 3 cells the two crystals have mixed, so the interface isn't abrupt: the barrier there is that of the mixed layer found, and not of the contact's own crystal and face, and the interface energy includes the heat of that reaction, as far as this thin cell and short search let it go", "the search could add or remove atoms at the chemical potentials given, as if from a reservoir, and the interface energy includes what that gained; had the two crystals been their only source, with pure elements left over, the same cells would give 0.62 J/m², or less if those elements reacted in turn"]}, "run_times": ["structure search with the learned potential PET-MAD, 4 runs (129 to 174 atoms): 865 to 1,049 s each on 16 vCPUs (AMD EPYC).", "r²SCAN relaxation in our DFT code, 3 runs (129 to 174 atoms): 98 to 206 s each on 16 vCPUs (AMD EPYC, Intel Xeon).", "r²SCAN single point in our DFT code (174 atoms): 1,589 s on 16 vCPUs (AMD EPYC).", "r²SCAN single point in our DFT code, 2 runs (129 to 164 atoms): 108 to 143 s each on 16 vCPUs (AMD EPYC, Intel Xeon)."]}